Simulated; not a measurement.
{"formula": "Na2IrO3", "space_group": "C2/m", "property": "relaxed structure and ground state", "method": {"name": "PBEsol", "program": "dft", "in_general": "The crystal is relaxed with density functional theory in a plane-wave PAW code, using PBEsol, a GGA functional, with spin. DFT starts from a learned potential's guess (PET-MAD or PET-OMat) where that lies near the starting structure, and from the starting structure too where the guess goes far. A few collinear magnetic orders are tried wherever a moment survives, and the relaxation keeps the starting symmetry unless such an order lowers it. All this is at 0 K, for perfectly ordered crystals, without zero-point energy, spin–orbit coupling, a Hubbard U or long-range dispersion forces.", "caveats": ["The ground state's runs didn't search the filling of the open d or f shell, so a state of lower energy, perhaps with a gap, may have been missed."]}, "caution": "Some of these results are doubtful; see the notes after them.", "values": {"volume_Å3_per_atom": 11.27, "density_g_per_cm3": 7.03, "formation_energy_eV_per_atom": -1.235, "band_gap_eV": 0.0, "magnetic_order": "ferromagnetic", "net_spin_moment_μB_per_formula_unit": 1.0, "largest_atomic_spin_moment_μB": 0.44}, "structure": {"cell": {"a": 5.468, "b": 9.439, "c": 5.56, "beta": 109.56}, "sites": [["Na", "2a", 0, 0, 0], ["Na", "2d", 0, 0.5, 0.5], ["Na", "4g", 0, 0.34, 0], ["Ir", "4h", 0, 0.1668, 0.5], ["O", "4i", 0.2025, 0, 0.7063], ["O", "8j", 0.246, 0.1849, 0.2968]], "relaxed_in": "PBEsol", "starting_structure": "a calculated one from the Materials Project", "before_relaxation": {"space_group": "C2/m", "cell": {"a": 5.477, "b": 9.47, "c": 5.533, "beta": 109.67}, "sites": [["Na", "2a", 0, 0, 0], ["Na", "2d", 0, 0.5, 0.5], ["Na", "4g", 0, 0.3405, 0], ["Ir", "4h", 0, 0.1669, 0.5], ["O", "4i", 0.204, 0, 0.709], ["O", "8j", 0.2453, 0.1843, 0.2928]]}}, "notes_on_the_results": {"notes": ["Relaxed Na₂IrO₃: space group C2/m, 12 atoms in the primitive cell, 11.27 Å³ per atom, 7.03 g/cm³", "Neighbours: Na1 has 6 O (2 at 2.26 and 4 at 2.47 Å) [NaO₆ octahedron, angles 79 to 101°]. Na2 has 6 O at 2.28 Å [NaO₆ octahedron, angles 80 to 100°]. Na3 has 6 O (2 at 2.28, 2 at 2.41 and 2 at 2.50 Å) [NaO₆ octahedron, angles 78 to 102°]. Ir has 6 O (4 at 2.03 and 2 at 2.04 Å) [IrO₆ octahedron, angles 78 to 95°]. O1 has 2 Ir at 2.04 Å (101° apart) and 4 Na (1 at 2.26, 1 at 2.28 and 2 at 2.41 Å). O2 has 2 Ir at 2.03 Å (102° apart) and 4 Na (2 at 2.28, 1 at 2.47 and 1 at 2.50 Å). The shortest Na–Na distance is 3.02 Å, Na–Ir 3.15 Å and Ir–Ir 3.15 Å.", "Formation energy: −1.235 eV per atom, from bcc Na (space group Im-3m), fcc Ir (space group Fm-3m) and O₂ molecules.", "Magnetism: undecided, since the lowest states are too close to rank with confidence. One has opposed spins and no net moment, and the results here are for another, which is ferromagnetic, with a net moment of 1.00 μB per formula unit (μ₀M = 0.172 T). The moments within atomic spheres, whose radii are about 0.4 of each atom's shortest bond and so grow with it, are Ir 0.44, O1 0.10, O2 0.11 μB.", "No state is clearly lower than this one, of those found from 14 collinear starts. On the structure relaxed from parallel spins, rougher runs with fewer k-points give the states these energies in meV per Ir, by the share of Ir–Ir pairs that are opposed: parallel, 0; none at 3.15 Å and all at 5.54 Å, +0.1; 1/3 at 3.15 Å and all at 5.54 Å (0.3 μB on Ir), +18.9; 1/3 at 3.15 Å and none at 5.54 Å (0.3 μB on Ir), +20. With the full k-points, and relaxed only where that promised a gain, the best other state lies 0.3 meV per Ir lower. That is within these runs' error, and here parallel spins are shown. The list leaves out further states, from +21 up.", "Band gap (PBEsol): none, so it is a metal. The density of states at the Fermi level, averaged over about 0.1 eV, is 0.56 per eV per atom. Its spin polarisation is 91%, in favour of the minority spin. It is on the verge of being a half-metal, and isn't counted as one: the majority spin has a gap of 1.78 eV, with the Fermi level within 0.05 eV of its lower edge."]}, "run_times": {"this_calculation": ["PBEsol single point, 8 runs (12 atoms): from 6 s (135 k-points, light settings) to 10 s (180 k-points, spin-polarised, light settings) on 4 vCPUs (AMD EPYC), summing to 69 s.", "PBEsol single point, 14 runs (spin-polarised): from 4 s (24 atoms, 81 k-points, light settings) to 28 s (24 atoms, 405 k-points) on 16 vCPUs (AMD EPYC), summing to 2.2 min.", "PBEsol relaxation (12 atoms, 288 k-points, spin-polarised, 5 steps): 8 s on 16 vCPUs (AMD EPYC).", "PBEsol single point (12 atoms, 135 k-points, spin-polarised, light settings): 95 s on 4 vCPUs (AMD EPYC).", "PBEsol single point (12 atoms, 135 k-points, spin-polarised, light settings): 13 s on 16 vCPUs (AMD EPYC).", "PBEsol single point with band energies, 3 runs (12 atoms, 810 k-points, spin-polarised): from 11 s (bands at 16 k-points) to 22 s (bands at 476 k-points) on 16 vCPUs (AMD EPYC), summing to 45 s.", "Together these used 64 vCPU-minutes."]}}